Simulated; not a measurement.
{"formula": "MgAu4ZnAl2", "space_group": "R-3m", "property": "orbital make-up of the electronic states", "method": {"name": "r²SCAN, with Löwdin's projections of the states", "program": "our DFT code", "known_error": "In our tests on 61 crystals, our DFT code and VASP agreed within 0.05 eV on a centre and 1 point on a share nine times in ten, but another choice of orbitals often changes a share by 10 to 60% of itself, and typically moves a centre by 0.1 eV, or by 0.3 for an early metal's d and 0.7 for a metal's p."}, "notes": ["Our DFT code projects the states on free atoms' orbitals, made orthogonal by Löwdin's method, and our own script averages over energy, so counts and shares are approximate.", "A shell's centre is the mean energy of the middle 80% of its filled states, over all its element's atoms, and its marks are the means around their 10% and 90% points. Its count includes its share of the bonds, so a formally empty shell has one too.", "In our tests against measurement (in arXiv:1505.05245 and arXiv:2007.11150), r²SCAN put the d states of Zn and Cd 1.6 to 3.2 eV too high.", "Energies are from the Fermi level, and states are counted down to −12 eV, or −17 for Zn 3d and Al 3p. A shell may have gaps between its marks, so its centre is a mean and needn't be a level. Weight in a distant band can pull a mark far out, and the centre too.", "Densities of states are of both spins, and are converged to about 5%, except beside narrow peaks and in dips. Those at the Fermi level are averaged over about 0.1 eV, so beside a steep edge they take in its tail.", "These states are calculated without spin–orbit coupling, which would split Au 5d."], "caution": "Some of these results are doubtful; see the notes after them.", "values": {"filled_shells": {"Au 5d": {"electrons_per_atom": 9.7, "centre_eV": -5.63, "lower_mark_eV": -7.2, "upper_mark_eV": -4.1}, "Zn 3d": {"electrons_per_atom": 10.0, "centre_eV": -8.18, "lower_mark_eV": -8.5, "upper_mark_eV": -6.9}, "Al 3p": {"electrons_per_atom": 2.9, "centre_eV": -4.37, "lower_mark_eV": -8.3, "upper_mark_eV": -0.8}}, "states_at_the_fermi_level_per_eV_per_atom": 0.23, "mean_states_per_eV_per_atom_in_ranges_from_the_fermi_level": {"−1.5 to 0 eV": 0.25, "−0.3 to 0 eV": 0.25, "0 to 0.3 eV": 0.22, "0 to 1.5 eV": 0.27}, "shares_at_the_fermi_level_percent": {"Al 3p": 35, "Au 5d": 13, "the rest": 52}, "states_at_the_fermi_level_per_eV_per_atom_of_its_element": {"Au 5d": 0.06, "Zn 3d": 0.006, "Al 3p": 0.32}}, "structure": {"cell": {"a": 4.51, "c": 22.135}, "sites": [["Mg", "3a", 0, 0, 0], ["Au", "6c", 0, 0, 0.1268], ["Au", "6c", 0, 0, 0.3778], ["Zn", "3b", 0, 0, 0.5], ["Al", "6c", 0, 0, 0.2513]], "relaxed_in": "r²SCAN", "starting_structure": "a calculated one from the Alexandria database"}, "ground_state": {"method": "r²SCAN", "program": "our DFT code", "energy_above_hull_meV_per_atom": 60, "magnetic_order": "none"}, "notes_on_the_results": {"notes": ["Within 1.5 eV of the Fermi level the density of states, per eV and atom and averaged over about 0.1 eV, is highest (0.34) at +1.45 eV. Within 1.5 eV of the Fermi level it is lowest (0.21) at +0.10 eV.", "The rest of the states lies in shells that aren't named, such as most elements' outer s, or in no orbital, as between the atoms. At the Fermi level it is so large that the named shells are a poor description. Most metals' empty p shells aren't projected on, so their neighbours' counts and shares take in part of that weight."]}, "run_times": {"this_property": ["Our DFT code, r²SCAN single point with density of states (8 atoms, 9×9×9 k-mesh, 17×17×17 k-mesh for the density of states): 21 s on 16 vCPUs (AMD EPYC)."]}}